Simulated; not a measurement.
{"step": "RhCl(PF3)2* → RhCl(PF3)* + PF3*", "covered_by": "Si*, 8 in the cell, or 4.5 a nm²", "face": "Rh(211)", "about": "Part of a network of reactions for the thermal atomic layer deposition of Rh on itself. The slab was cut from the crystal at rev-vdW-DF2's lattice (a = 3.811 Å), and is 8.4 Å thick, with its lowest 50% of atoms held. It has (111) terraces three atoms wide, between (100) steps. In rev-vdW-DF2's tests of this slab with Cl, CO and an adatom, a finer k-mesh than the energies' moved an energy of adsorption by up to 0.02 eV (1.3%), a wider cell (where the site was the same) by 0.006 eV (0.4%), and more held layers by 0.03 eV (1.7%), where the percentages are of those energies' mean size. The clean slab has no moment in rev-vdW-DF2, but r²SCAN+rVV10 has a magnetic state that is 2 meV an atom lower, which isn't used.", "method": "Plane-wave PAW DFT in our DFT code. rev-vdW-DF2 made the structures and vibrations, from starts that learned potentials proposed, and r²SCAN+rVV10, optB88-vdW and RPBE are single points on those structures. optB88-vdW is close kin to rev-vdW-DF2, so their agreement shows little. RPBE has no dispersion, so it binds large fragments too weakly, to the slab and to each other. A star marks what is adsorbed. Energies are electronic, with no zero-point energy unless they say so. PET-MAD ran with D3 dispersion. The slab is Rh120, with its lowest 60 atoms held, in a cell of 1.78 nm² by 27.5 Å, with a dipole correction. Its k-mesh is 2×2 shifted for structures and 2×2 shifted for energies, which are extrapolated from a Gaussian smearing of 0.2 eV. Each energy had a search for lower electronic states. rev-vdW-DF2's also tested for a magnet, and the other methods have spin only where it found one. In a bond or a structure the slab's atoms are marked (s) and the layer's (l), and z is from the slab's highest atom under the layer alone. Atoms count as bonded within 1.22 times the sum of their covalent radii plus 0.1 Å, and hollows of different stacking aren't told apart. Wavenumbers are with the slab held still, so by the reduced mass the stretch of a bond to one of its atoms is too low, by up to about half where that atom is much the lighter. The layer is held still too, so the stretch of a heavy atom's bond to one of its light atoms can be several times too low. The layer serves as the surface. Its atoms stay near their places in the lowest arrangement found in which all touch the slab, and none of the slab's moves by over about 1.8 Å. Each energy is taken against that layer alone. Whatever the equation names is added to the whole layer. Whether such a layer would form, or last at a process's temperature, isn't tested here. Each reactant and product is at its lowest found, in a cell of its own with the whole layer.", "the_layer_alone_in_rev-vdW-DF2": {"copies_by_their_bonds": {"Si to 5 Rh": 8}, "contacts_of_bonding_length_between_copies": {"Si–Si": 6}}, "search": "The learned potential PET-MAD began 18 scans and 40 guesses with the bonds half made, and refined the lowest. DFT tried 2 of its lowest paths, and a lower one may exist. Moves between sites are taken to be faster than the step.", "known_errors": ["Against 15 barriers of small molecules on Ru, Rh, Ir and NiAl, derived from measurements (three are those of functionals that match molecular beams, one of them RPBE), the mean absolute error was 0.41 eV (46% of the mean size) in rev-vdW-DF2, 0.50 (55%) in r²SCAN+rVV10, 0.35 (39%) in optB88-vdW and 0.16 (18%) in RPBE. On average rev-vdW-DF2 put the 7 from the gas 0.56 eV (77%) too low, the 5 splittings on the surface 0.29 eV (31%) too low and the 3 recombinations 0.28 eV (22%) too high. In rev-vdW-DF2, 29 differences between them of over 0.2 eV (0.87 on average) were 58% off, and 86% had the right sign. So rev-vdW-DF2 missed our pass mark (0.2 eV and 25%, with differences under 50% off and 85% right in sign). RPBE met it. Trends between faces are barely tested. No measured case had a halogen, a precursor or a large ligand, or was on Mo or a silicide.", "In all 26 whole reactions that were checked against tabulated enthalpies (of metal halides, carbonyls and RuO₄), all four methods put the way from the gaseous precursor to the film too far uphill, by a mean 1.6 to 1.9 eV a molecule (47% to 57% of the mean size). Their spread doesn't show this error, and how it's shared among the steps is unknown.", "That check is of clean faces. Among spectators only two values were checked, water's binding among O on Ru and CO's barrier to burning among O on Rh (with 0.44 of a layer, against the measured 0.5), and the mean absolute error was 0.18 eV (20% of the mean size) in rev-vdW-DF2, 0.33 (37%) in r²SCAN+rVV10, 0.18 (21%) in optB88-vdW and 0.27 (30%) in RPBE. These are too few for a pass.", "A lower arrangement may exist. A fragment that is no step's reactant has seldom had such a start.", "Of 161 random states and tops on covered faces, a search twice as long from another seed found one lower by over 0.1 eV for 29 (18%), by 1.12 eV at most, and only a higher one for 25. It found one for 1 of the 2 that had none.", "In 14 random cases with no spin in the narrower cells, VASP's r²SCAN+rVV10 gave the saddles' heights over their two ends within 0.008 eV of this program's on average (1.0% of their mean size), and 0.04 eV at worst."], "outcome": "On the lowest proposed path DFT found no saddle, and its start relaxed straight to the products. The top is no stationary point: DFT relaxed it with its reacting coordinates held where PET-MAD's path was highest, and with springs on any other bond within the adsorbate that was about to part. Its distances from the slab were held too, as a first relaxation slid away from that point or was otherwise unsound.", "top_above_the_reactants_eV": {"covered": {"rev-vdW-DF2": 0.0, "r²SCAN+rVV10": -0.18, "optB88-vdW": 0.03, "RPBE": 0.25, "range": "0.43 eV, 374% of their mean size (0.21 eV without RPBE)"}}, "top_above_the_free_molecule_eV": {"covered": {"rev-vdW-DF2": -4.19, "r²SCAN+rVV10": -4.88, "optB88-vdW": -4.16, "RPBE": -2.25, "range": "2.63 eV, 68% of their mean size (0.72 eV without RPBE)", "signs": "agree"}}, "rates": {"about": "By transition-state theory, at kT/h over the highest in free energy of the top and the two sides, with no tunnelling, diffusion or count of equivalent paths. Where two fragments meet, a constant is per site, and is to be multiplied by both coverages. The adsorbate's atoms vibrate harmonically on a rigid slab, with imaginary modes and those under 50 cm⁻¹ raised to that, which understates the entropy of what is loosely bound. They leave out the layer's own vibrations and the entropy of its arrangements. The products apart have no energy here, so no rise to them is counted.", "°C": [200, 300, 400], "forward": {"rev-vdW-DF2_zero_point_change_to_the_top_eV": -0.02, "rev-vdW-DF2_prefactor_over_the_top_at_300_°C_per_s": "1.9e+12", "log10_rate_constant_per_s": {"rev-vdW-DF2": [12.5, 12.5, 12.5], "r²SCAN+rVV10": [13.0, 13.1, 13.1], "optB88-vdW": [12.2, 12.2, 12.2], "RPBE": [9.9, 10.3, 10.6], "range": [3.1, 2.8, 2.5], "range_without_RPBE": [0.8, 0.9, 0.9]}}, "from_the_gas": {"about": "Of an ideal gas that is trapped at every collision, and then either leaves or takes this step, on 15 sites a nm².", "collisions_per_site_and_s_at_10_Pa": [4600.0, 4100.0, 3800.0], "log10_chance_per_collision": {"rev-vdW-DF2": [0.0, 0.0, 0.0], "r²SCAN+rVV10": [0.0, 0.0, 0.0], "optB88-vdW": [0.0, 0.0, 0.0], "RPBE": [0.0, 0.0, 0.0], "range": [0.0, 0.0, 0.0], "range_without_RPBE": [0.0, 0.0, 0.0]}}}, "in_rev-vdW-DF2": {"apart": {"RhCl(PF3)2*": "Rh to 2 Rh and 2 Si; Cl to 2 Rh"}, "along_the_path": {"top": {"eV_against_the_top_on_the_structures_mesh": 0.0, "parting_Rh1–F5_Å": 2.75, "bonded": "Rh to 2 Rh and 2 Si; Cl to 3 Rh; P to 3 Rh"}, "after": {"eV_against_the_top_on_the_structures_mesh": -0.58, "parting_Rh1–F5_Å": 3.63, "bonded": "Rh to 3 Rh and 2 Si; Cl to 3 Rh; P to 1 Rh"}}, "at_the_top": {"bonds_to_the_slab_Å": {"Rh1–Si(l)": [2.25, 2.35], "Rh1–Rh(s)": [2.79, 2.84], "Cl2–Rh(s)": [2.41, 2.7, 2.8], "P4–Rh(s)": [2.25, 2.43, 2.89]}, "own_bonds_Å": {"Rh1–Cl2": 2.69, "F3–P4": 1.62, "P4–F5": 1.62, "P4–F6": 1.61, "Rh1–P8": 2.16, "F7–P8": 1.58, "P8–F9": 1.57, "P8–F10": 1.58}, "bader_charge_e": -1.07, "bader_charges_e": {"Rh1": -0.53, "Cl2": -0.43, "F3": -0.79, "P4": 2.22, "F5": -0.8, "F6": -0.81, "F7": -0.8, "P8": 2.46, "F9": -0.79, "F10": -0.79}, "work_function_eV": {"the_layer_alone": 5.2, "with_it": 5.41}, "wavenumbers_cm-1": "18i 14 31 34 39 74 78 94 112 129 148 158 175 189 207 208 218 273 324 344 355 360 483 496 683 689 732 821 828 851", "structure_Å": "Rh1 0.00 0.00 1.57; Cl2 1.95 -1.86 1.55; F3 1.95 4.22 2.63; P4 1.29 3.13 1.62; F5 1.76 1.88 2.54; F6 -0.13 3.31 2.34; F7 -2.63 -0.16 3.46; P8 -1.07 -0.40 3.40; F9 -0.67 0.37 4.71; F10 -1.06 -1.87 3.99; Rh(s) 0.68 1.93 -0.40; Rh(s) 1.32 -0.69 -0.80; Si(l) -1.30 -1.40 0.38; Si(l) -1.63 1.31 0.49; Rh(s) 1.85 -3.35 -0.81; Rh(s) 3.89 -1.55 0.14; Rh(s) 0.08 4.56 -0.57; Rh(s) 2.66 3.71 -0.08"}}, "notes": ["On the clean face's lowest proposed path DFT found no saddle, as it only falls towards the products, so there is no top to compare.", "Past the top further bonds part, to give Rh(PF3)* + PF3* + Cl*, so the path doesn't end at the equation's products.", "Where a top lies below the reactants or the products, the barrier is only the rise to the higher of those."], "doubts": ["Some of these results are doubtful; see the notes after them."], "notes_on_the_results": {"doubts": ["RhCl(PF3)2* is 0.23 eV higher in rev-vdW-DF2 in the lowest pose found with no bond past the usual limit.", "On PET-MAD 50 of 112 starts of RhCl(PF3)2* broke up, so it may split as it lands. Its state is only the lowest that stayed whole.", "RhCl(PF3)2* on the clean face is 0.16 eV higher in rev-vdW-DF2 in the lowest pose found with no bond past the usual limit.", "In rev-vdW-DF2 3 of 5 starts of RhCl(PF3)2* on the clean face didn't stay as they were. The lowest of those became Rh(PF3)* + PF3* + Cl*, 0.68 eV below the given state, which may be short-lived.", "On PET-MAD 63 of 112 starts of RhCl(PF3)2* on the clean face broke up, so it may split as it lands. Its state is only the lowest that stayed whole."]}, "run_times": ["a search for a fragment's layers with the learned potential PET-MAD (162 atoms): 6,352 s on 16 vCPUs (Intel Xeon).", "anneals by molecular dynamics, and relaxations with a learned potential, and not DFT (128 atoms): 90 s on one shared H100.", "relaxations with a learned potential, and not DFT (128 atoms): 1 s on one shared H100.", "rev-vdW-DF2 relaxation of a slab in our DFT code, 4 runs (128 atoms): 144 to 336 s each on 16 vCPUs (AMD EPYC, Intel Xeon).", "rev-vdW-DF2 single point on a slab in our DFT code, with a search for lower electronic states, 4 runs (128 to 138 atoms): 108 to 874 s each on 16 vCPUs (AMD EPYC, Intel Xeon).", "a search for a fragment's poses with the learned potential PET-MAD (138 atoms): 3,753 s on 16 vCPUs (Intel Xeon).", "a search for a step's saddles with the learned potential PET-MAD (138 atoms): 2,270 s on 16 vCPUs (Intel Xeon).", "rev-vdW-DF2 search for a saddle and its ends in our DFT code, with the learned potential PET-MAD choosing the steps, 2 runs (138 atoms): 3,270 to 4,972 s each on 16 vCPUs (Intel Xeon).", "r²SCAN+rVV10 single point on a slab in our DFT code, with a search for lower electronic states, 2 runs (128 to 138 atoms): 305 to 308 s each on 16 vCPUs (AMD EPYC).", "optB88-vdW single point on a slab in our DFT code, with a search for lower electronic states, 2 runs (128 to 138 atoms): 135 to 152 s each on 16 vCPUs (AMD EPYC, Intel Xeon).", "RPBE single point on a slab in our DFT code, with a search for lower electronic states, 2 runs (128 to 138 atoms): 122 to 199 s each on 16 vCPUs (Intel Xeon).", "rev-vdW-DF2 relaxation of a held top in our DFT code, with the learned potential PET-MAD choosing the steps (138 atoms): 256 s on 16 vCPUs (AMD EPYC).", "rev-vdW-DF2 force constants of an adsorbate by finite differences in our DFT code, 2 runs (138 atoms): 1,511 to 1,577 s each on 16 vCPUs (AMD EPYC)."]}